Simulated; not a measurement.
{"formula": "BiIn2S4", "space_group": "P4/nnc", "property": "vacancy", "of": {"defect": "Bi vacancy", "charge": 0}, "method": {"name": "r²SCAN+rVV10 supercell, relaxed in a fixed cell", "program": "dft", "known_error": "In 25 pure metals the vacancy's energy was 0.3 eV from the measured one on average and up to 1.1 eV off, and five vacancies other than O's in compounds with a gap were 0.2 to 1.1 eV too low; no alloy or metallic compound was checked, and of magnetic compounds only two oxides, whose O vacancies were 0.3 and 0.9 eV too high."}, "notes": ["It is in a supercell of 84 atoms that repeats every 10.7 Å.", "This functional tends to spread holes that may really be localised, with a distortion and a deep level, and no starting structure was made to localise a single one.", "Only the neutral defect was calculated, though in a crystal with a gap a charged one may cost less.", "The values leave out spin–orbit coupling.", "The remaining notes are on the crystal's structure and ground state.", "Without spin–orbit coupling, the gap in r²SCAN+rVV10 of a compound of Pb, Bi or Po can be far wider than the real one, as it is in PbTe and Bi₂Te₃.", "With spin–orbit coupling a gap in r²SCAN+rVV10 is usually too narrow, so it needn't be nearer the real one than the gap without."], "caution": "Some of these results are doubtful; see the notes after them.", "structure": {"origin_choice": 2, "cell": {"a": 7.565, "c": 13.199}, "sites": [["Bi", "4e", 0.25, 0.25, 0.1284], ["In", "4c", 0.25, 0.75, 0.75], ["In", "4d", 0.25, 0.75, 0], ["S", "16k", 0.0797, 0.5724, 0.6256]], "relaxed_in": "r²SCAN+rVV10", "starting_structure": "a guess, made by putting other elements into another crystal's structure, and relaxing or resizing it with learned potentials"}, "values": {"formation_energy_with_its_atom_put_in_its_element_eV": 2.49, "the_same_with_no_atom_moved_eV": 4.16, "element_as": "rhombohedral Bi (space group R-3m)", "change_of_net_moment_muB": null}, "ground_state": {"method": "r²SCAN+rVV10", "program": "dft", "energy_above_hull_meV_per_atom": 41, "magnetic_order": "none"}, "notes_on_the_results": {"notes": ["Relaxing moves the nearest atoms: 4 S by 0.23 Å inwards on average; 1 Bi by 1.60 Å inwards. The distances that shorten by 0.4 Å or more, to under 3.6 Å, are 4 Bi–S from 4.31 to 3.03 Å.", "It has no moment in this cell, where both spins share an odd number of electrons equally, though a lone vacancy would have at least one unpaired. The crystal's gap in r²SCAN+rVV10 is 2.29 eV, and the vacancy leaves 1.0 holes in the valence band or near it. Electrons or holes crowd the band of so small a cell, and an estimate of that, 0.05 eV, has been taken off the energy.", "A learned potential (PET-OMat) gave DFT its first guess, and found no other low minimum by pushing the atoms around this vacancy. From the undistorted crystal, DFT reached the same energy. A further starting structure for DFT had a new bond between two of the vacancy's anions. That gave no clearly lower form.", "The crystal lies above a mixture that has elemental Bi, so Bi's chemical potential in it may be above the element's, which would raise the energy by as much."]}, "run_times": {"this_property": ["The learned potential PET-OMat, relaxations of a supercell with a vacancy (83 atoms, 1 defect position): 44 s on 16 vCPUs (Intel Xeon).", "r²SCAN+rVV10 relaxation in a fixed cell, 4 runs (4 k-points): from 43 s (84 atoms, 5 steps) to 2.1 min (83 atoms, 12 steps) on 16 vCPUs (AMD EPYC), summing to 6.0 min.", "r²SCAN+rVV10 single point, 9 runs (83 atoms): from 30 s (4 k-points) to 2.6 min (4 k-points, spin-polarised) on 16 vCPUs, summing to 13 min.", "r²SCAN+rVV10 single point, 3 runs: from 18 s (28 atoms, 12 k-points) to 8.0 min (83 atoms, 4 k-points, spin-polarised) on 4 vCPUs, summing to 8.8 min.", "Together these used 5.8 vCPU-hours.", "Its runs, timed or not, include those on the perfect crystal, but not any shared ones behind its element's energy."]}}